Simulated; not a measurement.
{"material": "amorphous SiO₂/largely crystalline HfO₂ with an oxide layer of 75% Ac and 25% Pm", "family": "dipole layers between amorphous silica and largely crystalline hafnia", "design": {"dopant": "Ac", "codopant": "Pm", "share": 25}, "added_cations_1e14_per_cm2": {"Ac": 5.44, "Pm": 1.81}, "method": "Learned potentials made this structure. NEP89 quenched the two films, and PET-MAD relaxed them, and then, with every mass set to 25 u, melted the middle of the stack at 5000 K, held it at 3200 K for 4.5 ps, cooled it to 1400 K in 9 ps and then to 100 K, and relaxed it. r²SCAN in our DFT code at 500 eV (PAW, Γ point, dipole correction) then relaxed it for up to 12 steps, towards 0.12 eV/Å. Atoms tagged 0 stayed where the potentials put them, and those tagged 2 moved as one body. The undoped stacks' and crystalline oxides' values were calculated beforehand in our DFT code, with the same PAW files. A threshold shift is the vacuum step of a blank, which is the same stack with a layer of HfO₂, less this stack's. The learned potential is poor for open 4f shells, so it melted La in place of Pm, and only the DFT relaxation tells the two apart. There Pm is trivalent, with its 4f electrons held in the core, so their levels are left out of the gap.", "check_against_measurements": {"summary": "This method missed its check against measured shifts twice. At first, against the stack with no layer, only three of La, Al, Y, Mg and Sc had the right sign, where four were asked. The blank was brought in after that, and Ti, Ta, Sr and three lanthanides were tried, the last with Y standing in for them in the melt. Differences between layers were then 0.32 V off (root mean square), where 0.25 was allowed and predicting no change gives 0.44. Against the blank, ten of the 11 shifts were too negative, and two of the three measured as positive weren't reproduced. The most negative shift was about twice the largest reported for it, and for the four new elements with negative measured shifts, differences were no better than predicting none. So the check supports a large change's direction, and not its size. Most measured doses are unknown, and two values are inferred from abstracts. The other elements, and the gap, thickness and energy, are unchecked.", "properties": {"threshold shift": {"bar": "missed, with differences between layers 0.32 V off, where 0.25 was allowed and predicting no change gives 0.44, and two of three measured positive shifts not reproduced", "least_change_taken_as_resolved": "0.75 V"}}}, "limits": "There is no silicon channel, gate metal or fixed charge, and the layer was put at the interface by hand. The potentials have no explicit long-range electrostatics. PET-MAD's energies favour large dipoles more than r²SCAN's do, so it probably exaggerates differences between layers. The slab's free faces can set its gap. The melt's height is fixed by an assumed volume for each oxide, which the added thickness mostly repeats.", "caution": "Some of these results are doubtful; see the notes after them.", "zero_of_the_shifts": "The blank only adds HfO₂ to HfO₂, which should shift nothing, yet its vacuum step lies 0.26 ± 0.05 V from that of the stack with no layer, for an unknown cause. So the zero of these shifts is unsure by about that much, and those from the blank were mostly more negative than the measured ones.", "cells": 127, "threshold_shift_V": {"mean": -0.536, "standard_error": 0.059}, "added_thickness_angstrom": {"mean": 3.201, "standard_error": 0.025}, "slab_gap_r2SCAN_plus_HSE06_opening_eV": {"mean": 4.819, "standard_error": 0.042}, "energy_per_cation_from_crystalline_oxide_eV": {"mean": -0.567, "standard_error": 0.031}, "single_cells_shifts_V": [-0.11, -0.16, -2.11, -0.69, -0.53, 0.21, -0.27, -0.91, -0.26, -0.3, 0.59, 0.43, -0.24, -0.12, 0.21, -0.63, -1.6, 0.26, 0.2, -0.55, -1.23, 0.18, -0.7, -0.09, -0.63, -0.02, -0.6, -0.84, -0.15, -0.52, -1.01, -0.24, 0.63, 0.0, -1.38, -0.47, -1.48, -0.53, -0.94, 0.77, 0.05, -1.45, -0.41, -0.63, -0.77, 0.54, 0.52, -0.65, -1.27, -1.15, -0.67, -0.06, -0.15, -0.66, -0.82, -1.26, 0.03, -0.42, -0.86, 0.74, -1.25, -1.63, -2.04, 0.31, -0.9, -0.14, -1.05, -0.75, -0.27, -0.09, 0.04, -0.37, -1.38, -1.29, -0.91, -0.65, -1.9, -0.6, -0.84, -0.65, -0.28, 0.41, -1.03, -1.2, 0.7, -0.58, -0.93, 0.23, -1.26, -0.77, 0.13, -0.68, -0.89, -0.16, 0.03, -1.06, 0.81, -1.65, -2.0, -0.83, -0.32, -0.65, 0.35, -0.44, -1.51, 0.09, -1.53, -1.53, -1.37, -0.77, -0.39, -0.53, -1.21, -0.69, -0.09, -0.09, -1.84, 0.57, -1.08, 0.27, -0.6, -0.19, -0.99, 0.31, -0.84, 0.3, -0.77], "report": "Means over 127 cells, each ± its standard error. Learned potentials melted, quenched and relaxed them, and r²SCAN relaxed their middles further.\nLeft out: 1 because an atom of the melt reached an outer face.\nThreshold shift from the blank: −0.54 ± 0.06 V. Single cells scatter by 0.67 V, with quartiles of −0.94, −0.59 and −0.09 V.\nThat is a dipole of −0.20 ± 0.02 D for each added cation, counted positive where the hafnia's side is positive.\nFrom the stack with no layer, the shift would be −0.27 ± 0.07 V. The check against measurements didn't settle which zero is better.\nFormal ionic charges on the same atoms, with no electronic screening, would give +0.33 ± 0.30 V from the blank.\nIn 4 of the cells, HSE06 at fixed atoms moves the shift by +0.01 ± 0.03 V. That isn't included.\nNo measured shift was compared for Ac.\nNo measured shift was compared for Pm.\nAc: effective coordination number 5.7, with Ac–O bonds of 2.54 Å. Of its oxygens, 45% also bind Si and 57% Hf. Its depths have a standard deviation of 2.2 Å.\nPm: effective coordination number 5.2, with Pm–O bonds of 2.36 Å. Of its oxygens, 51% also bind Si and 47% Hf. Its depths have a standard deviation of 2.0 Å.\nAgainst the stack with no layer, Si–O–Si bridges change by −2.4 ± 0.2 a cell, and oxygens on just one Si by +4.8 ± 0.4. Against the blank, whose HfO₂ itself opens about two bridges, they change by −0.3 ± 0.2 and +0.7 ± 0.4.\nThickness added to the stack with no layer: +3.20 ± 0.03 Å. The melt was held 3.27 Å taller, by an assumed 45.0 Å³ for each added cation with its oxygen, so this thickness mostly repeats an input.\nGap of the whole slab: 4.82 ± 0.04 eV, against 5.10 in the blank. It is r²SCAN's mean of 3.87 eV, plus the 0.95 eV that HSE06 adds in 4 of the cells.\nIn r²SCAN the highest filled state lies 94% on O, with 19% in the two unmelted outer layers. In r²SCAN the lowest empty state lies 50% on O, 36% on Hf, 5% on Si, 5% on Ac, with 55% in the two unmelted outer layers. A state's shares are as our DFT code divides it among the atoms, and another division would give other shares.\nEnergy to take in a cation from Ac₂O₃ (space group 164, relaxed in r²SCAN in VASP) and Pm₂O₃ (space group 206, relaxed in r²SCAN in VASP): −0.57 ± 0.03 eV. It includes what the fast quench leaves in the glass.\nThe learned potential is poor for open 4f shells, so it melted La in place of Pm, and only the DFT relaxation tells the two apart. There Pm is trivalent, with its 4f electrons held in the core, so their levels are left out of the gap.\nr²SCAN's root mean square force on the melted atoms was 0.45 eV/Å before it relaxed them. The largest force left in a cell has a median of 0.11 eV/Å, and is at most 1.80.", "notes_on_the_results": {"known_limit": "Where our DFT code holds a lanthanide's 4f shell in the core, it uses pslibrary's PAW files with an added f projector. That projector was set by agreement with VASP, so a repeat in VASP isn't wholly independent. "}, "run_times": ["melt and quench of 2 cells with the learned potential PET-MAD, 64 runs (164 atoms): 2,032 to 6,404 s each on 4 vCPUs (AMD EPYC, Intel Xeon).", "r²SCAN relaxation in our DFT code, 127 runs (164 atoms): 385 to 2,608 s each on 16 vCPUs (AMD EPYC, Intel Xeon).", "HSE06 single point in our DFT code, 4 runs (164 atoms): 927 to 1,540 s each on 16 vCPUs (AMD EPYC)."]}